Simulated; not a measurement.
{"formula": "C6H4N2O2S", "space_group": "P2_1/c", "property": "refractive index and optical absorption", "method": {"name": "r²SCAN+rVV10 by independent particles, moved to HSE06's gap, without excitons, local fields, phonons or spin–orbit coupling", "program": "dft", "known_error": "In our tests on three crystals of molecules or rare-gas atoms the refractive index was 6 to 9% too high, partly because their relaxed cells are denser than the measured ones."}, "notes": ["Local fields, which are strong in a molecule or a molecular ion, would lower the index most along its bonds, and can halve the birefringence, though they hardly changed a carbonate's.", "The onsets rest on HSE06's gap, which is too narrow in such crystals, and leave out excitons, which lower a real edge and so take back much of that error, or reverse it. In our two tests, that gap lay 0.3 and 0.4 eV above the measured edge of absorption.", "Coordinates of k are in the reciprocal axes of the conventional cell.", "The remaining notes are on the crystal's structure and ground state.", "In a crystal of molecules, the gap in r²SCAN+rVV10 was typically 35 to 45% narrower than by G₀W₀ in our tests."], "values": {"refractive_index_at_long_wavelengths": 1.87, "electronic_permittivity": 3.5, "refractive_index_at_589_nm": 1.96, "refractive_index_at_589_nm_by_polarisation": {"at 21° from c": 1.54, "at 32° from a": 1.95, "along b": 2.31}, "birefringence_at_long_wavelengths": 0.618, "birefringence_at_589_nm": 0.764, "abbe_number": 12, "onset_of_direct_absorption_at_1_per_μm_eV": 3.58, "onset_above_band_gap_eV": 0.0, "onset_of_direct_absorption_at_10_per_μm_eV": 3.62, "direct_absorption_at_589_nm_per_μm": 0, "efficiency_of_an_ideal_solar_cell_0.5_μm_thick_by_direct_absorption_percent": 1.0}, "structure": {"cell": {"a": 5.084, "b": 19.935, "c": 6.837, "beta": 100.98}, "sites": [["C", "4e", 0.0244, 0.1952, 0.1086], ["C", "4e", 0.0452, 0.2337, 0.6178], ["C", "4e", 0.1071, 0.6324, 0.9482], ["C", "4e", 0.1488, 0.1257, 0.6548], ["C", "4e", 0.1682, 0.0925, 0.1585], ["C", "4e", 0.2494, 0.1915, 0.6985], ["H", "4e", 0.1933, 0.5549, 0.5073], ["H", "4e", 0.261, 0.5974, 1.0134], ["H", "4e", 0.2519, 0.0788, 0.694], ["H", "4e", 0.4445, 0.2057, 0.7797], ["O", "4e", 0.1734, 0.6983, 0.9728], ["O", "4e", 0.2413, 0.158, 0.1949], ["N", "4e", 0.0835, 0.595, 0.442], ["N", "4e", 0.1768, 0.6589, 0.4766], ["S", "4e", 0.3649, 0.0277, 0.234]], "relaxed_in": "r²SCAN+rVV10", "starting_structure": "a measured one from the Crystallography Open Database"}, "ground_state": {"method": "r²SCAN+rVV10", "program": "dft", "energy_above_hull_meV_per_atom": 356, "magnetic_order": "none"}, "notes_on_the_results": {"notes": ["Every transition is moved up by 0.75 eV, which makes the least direct gap 3.58 eV, as in HSE06. That is also its band gap.", "The transition across r²SCAN+rVV10's least direct gap, at the zone-boundary point k = (0.5, 0, 0), is allowed: its Kane energy 2|p|²/m is 1.29 eV, as a mean over polarisations.", "Some polarisation reaches 1 per μm at 3.58 eV, and at 3.68 eV all of them do, a spread of 0.10 eV. The first polarisation lies along b and the last at 13° from c, 90° apart.", "Up to 11 eV, the mean ε₂, smoothed by 0.1 eV, has 5 peaks, of which the lowest in energy and the most prominent are 6.3 at 4.0 eV, 2.8 at 5.9 eV, 3.3 at 8.2 eV and 2.5 at 9.6 eV."]}, "run_times": {"this_property": ["HSE06 single point with band energies (60 atoms, 18 k-points, bands at 6 k-points): 59 s on 32 vCPUs (Intel Xeon).", "r²SCAN+rVV10 single point with independent-particle optics (60 atoms, 24 k-points, 12-point k-mesh for the optics, 268 bands, k·p interpolation between the k-points): 60 s on 16 vCPUs (Intel Xeon).", "r²SCAN+rVV10 single point with independent-particle optics (60 atoms, 24 k-points, 1 k-point for the optics, 87 empty bands): 48 s on 16 vCPUs (Intel Xeon).", "Together these used 60 vCPU-minutes."]}}